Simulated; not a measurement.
{"formula": "Ca8InAl2", "space_group": "Immm", "property": "Bader charges", "method": {"name": "r²SCAN, with Bader's analysis of the density", "program": "our DFT code", "known_error": "In our tests on over 100 crystals, our DFT code's and VASP's mean charges of an element differed by 0.01 e in the median, and by about 0.3 e at most, in perchlorates, where our DFT code's match a calculation with all the electrons."}, "notes": ["Sites are numbered by element in the order of the structure's list, and are given only where an element's atoms differ by 0.05 e or more.", "A Bader charge is not an oxidation state: in a salt it's usually smaller, and in an alloy it also counts how the atoms share the space.", "Our own script averages the atoms' charges, and gives any maximum of the density on a bond between two like atoms of a non-metal or metalloid to those atoms.", "Electrons between the atoms, as in an electride, count as an atom's unless the density has a maximum there."], "caution": "The crystal's structure or ground state is in some doubt; see the notes after the results.", "values": {"mean_charges_e": {"Ca": 1.17, "In": -3.11, "Al": -3.14}, "charges_of_unlike_sites_e": {"Ca1": 1.17, "Ca2": 1.1, "Ca3": 1.21}, "mean_basin_volumes_Å3": {"Ca": 18.8, "In": 69.5, "Al": 65.9}}, "structure": {"cell": {"a": 5.387, "b": 8.016, "c": 16.301}, "sites": [["Ca", "4g", 0, 0.2862, 0], ["Ca", "4i", 0, 0, 0.1652], ["Ca", "8l", 0, 0.2255, 0.3462], ["In", "2b", 0, 0.5, 0.5], ["Al", "4j", 0.5, 0, 0.314]], "relaxed_in": "r²SCAN", "starting_structure": "a calculated one from the Alexandria database"}, "ground_state": {"method": "r²SCAN", "program": "our DFT code", "energy_above_hull_meV_per_atom": 49, "magnetic_order": "ferromagnetic", "kind_of_order_is_decided_in_this_method": false}, "notes_on_the_results": {"notes": ["The remaining notes are on the crystal's structure and ground state.", "The magnetic order is undecided, since the lowest states are too close to rank with confidence. DFT often gives a metal weak moments that the real one lacks, so this one's may not be real."]}, "run_times": {"this_property": ["Our DFT code, r²SCAN single point with Bader charges (11 atoms, 243 k-points, spin-polarised): 49 s on 16 vCPUs (AMD EPYC)."]}}